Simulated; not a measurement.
{"formula": "Li2NbO2N", "space_group": "C2/c", "property": "refractive index and optical absorption", "method": {"name": "r²SCAN by independent particles, moved to HSE06's gap, without excitons, local fields, phonons or spin–orbit coupling", "program": "dft", "known_error": "In our tests on 54 crystals with direct gaps over 1.2 eV, it missed the refractive index measured below the gap by 3% on average, while Abbe numbers were about a quarter too high, and absorption near the edge was often only half the measured."}, "notes": ["The onsets share the error of HSE06's gap. In our tests on 25 oxides of early transition metals to which it gave 2 to 4 eV, HSE06 missed the measured gap, mostly an edge of absorption, by 0.4 eV on average, and was usually too wide.", "Coordinates of k are in the reciprocal axes of the conventional cell.", "The remaining notes are on the crystal's structure and ground state.", "The gap in r²SCAN is typically 20 to 30% too narrow, by our tests."], "values": {"refractive_index_at_long_wavelengths": 2.49, "electronic_permittivity": 6.21, "refractive_index_at_589_nm": 2.81, "refractive_index_at_589_nm_by_polarisation": {"at 33° from c": 2.32, "along b": 2.55, "at 55° from a": 3.43}, "birefringence_at_long_wavelengths": 0.566, "birefringence_at_589_nm": 1.109, "abbe_number": null, "onset_of_direct_absorption_at_1_per_μm_eV": 2.23, "onset_above_band_gap_eV": 0.04, "onset_of_direct_absorption_at_10_per_μm_eV": 2.67, "direct_absorption_at_589_nm_per_μm": 0, "efficiency_of_an_ideal_solar_cell_0.5_μm_thick_by_direct_absorption_percent": 17.4}, "structure": {"cell": {"a": 5.324, "b": 8.984, "c": 5.193, "beta": 111.5}, "sites": [["Li", "4e", 0, 0.2439, 0.25], ["Li", "4e", 0, 0.9289, 0.25], ["Nb", "4e", 0, 0.608, 0.25], ["O", "8f", 0.2224, 0.4258, 0.519], ["N", "4c", 0.25, 0.25, 0]], "relaxed_in": "r²SCAN", "starting_structure": "a calculated one, made by putting other elements into a structure from the Materials Project or the Crystallography Open Database and relaxing it with the learned potential PET-OMat"}, "ground_state": {"method": "r²SCAN", "program": "dft", "energy_above_hull_meV_per_atom": 18, "magnetic_order": "none"}, "notes_on_the_results": {"notes": ["Every transition is moved up by 0.62 eV, which makes the least direct gap 2.21 eV, as in HSE06. The band gap in HSE06 is 2.19 eV, and without phonons nothing is absorbed between the two.", "The transition across r²SCAN's least direct gap, at the zone-boundary point k = (0, 1, 0), is allowed: its Kane energy 2|p|²/m is 1.85 eV, as a mean over polarisations.", "Some polarisation reaches 1 per μm at 2.21 eV, and at 3.57 eV all of them do, a spread of 1.36 eV. The first polarisation lies at 53° from a and the last at 32° from c, 89° apart.", "Up to 9 eV, the mean ε₂, smoothed by 0.1 eV, has peaks of 5.7 at 2.9 eV, 6.9 at 4.6 eV and 6.3 at 8.8 eV.", "The mean index rises by 0.3796 from 656 to 486 nm, for an Abbe number of 4.8, which doesn't count, since the crystal absorbs at or near those wavelengths.", "Sunlight (AM1.5G) offers 10.8 mA/cm² above the band gap of 2.19 eV, of which a film 500 nm thick on a mirror, with no reflection at its front, absorbs 10.0. With only the radiative loss of a perfect absorber with that gap, a film's efficiency would be 17.4%."]}, "run_times": {"this_property": ["HSE06 single point with band energies (12 atoms, 100 k-points, bands at 3 k-points): 22 s on 16 vCPUs (Intel Xeon).", "r²SCAN single point with independent-particle optics (12 atoms, 160 k-points, 40-point k-mesh for the optics, 76 bands, k·p interpolation between the k-points): 37 s on 4 vCPUs (AMD EPYC).", "r²SCAN single point with independent-particle optics (12 atoms, 160 k-points, 1 k-point for the optics, 27 empty bands): 17 s on 4 vCPUs (Intel Xeon).", "Together these used 9.5 vCPU-minutes."]}}